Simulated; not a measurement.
{"formula": "Y3PtGa3Ge2", "space_group": "P-62m", "property": "plasma frequency and Fermi velocity", "method": {"name": "r²SCAN", "program": "The DFT code and BoltzTraP2 26.3.1", "known_error": "In our tests on 28 metals, its plasma frequencies missed the measured ones by 13% in the median and were mostly too high, most of all in the magnets Fe and FeSn, at 1.7 and 2.6 times the measured."}, "notes": ["BoltzTraP2 interpolated the bands from 126 irreducible k-points. The sums over the Fermi surface are at 300 K, without spin–orbit coupling. The plasma frequency is Drude's, unscreened. All electrons are taken to have one mean free path λ, which isn't calculated. Correlations that make electrons heavier are left out."], "values": {"plasma_frequency_eV": 3.36, "rms_fermi_velocity_1e5_m_per_s": 4.82, "resistivity_times_mean_free_path_1e-16_ohm_m2": 22.5, "lowest_plasma_frequency_eV": 3.3, "highest_plasma_frequency_eV": 3.4, "resistivity_times_mean_free_path_along_best_axis_1e-16_ohm_m2": 21.1, "resistivity_times_mean_free_path_along_worst_axis_1e-16_ohm_m2": 23.2}, "structure": {"cell": {"a": 7.002, "c": 4.206}, "sites": [["Y", "3f", 0.4122, 0, 0], ["Pt", "1a", 0, 0, 0], ["Ga", "3g", 0.7658, 0, 0.5], ["Ge", "2d", "1/3", "2/3", 0.5]], "relaxed_in": "r²SCAN", "starting_structure": "a calculated one from the Alexandria database"}, "ground_state": {"method": "r²SCAN", "program": "dft", "energy_above_hull_meV_per_atom": 12, "magnetic_order": "none"}, "notes_on_the_results": {"notes": ["The plasma frequency is 3.40 eV in the ab plane and 3.30 along c, with a root mean square of 3.36. On their own k-mesh, these sums have 0.37 states per eV and atom at the Fermi level.", "The resistivity times λ is 23.2 × 10⁻¹⁶ Ω m² in the ab plane and 21.1 along c, with a harmonic mean of 22.5."]}, "run_times": {"this_property": ["r²SCAN single point with band energies (9 atoms, 360 k-points, bands at 48 k-points): 24 s on 4 vCPUs (AMD EPYC).", "r²SCAN single point with band energies, 2 runs (9 atoms, 360 k-points): 10 s (bands at 126 k-points) and 17 s (bands at 320 k-points) on 16 vCPUs (AMD EPYC).", "BoltzTraP2, band interpolation and Boltzmann transport, 2 runs (9 atoms, 5 bands): 4 s (48 irreducible k-points) and 4 s (126 irreducible k-points) on 4 vCPUs (AMD EPYC).", "Together these used 9.3 vCPU-minutes."]}}